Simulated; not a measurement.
{"conductor": "W (bcc)", "space_group": "Im-3m (229)", "shape": "a free-standing (111) film", "atoms_in_the_bare_cut's_repeat": "W13", "nominal_thickness_nm_at_r²SCAN's_lattice": 1.19, "series": ["The (111) films of W (bcc)", "Conductors' bare films of about 1.15 nm in thickness"], "about": "The ballistic conductance counts the channels that are open along the current, with the atoms at rest. It's the most that this perfect periodic structure could pass, with ideal contacts, and isn't a resistivity: a real line conducts far less once it's longer than a mean free path, and roughness can scatter its surface's states most.", "method": "Plane-wave PAW DFT in VASP, in r²SCAN, PBEsol, RPBE and PBEsol+SOC, at 450 eV, with the datasets W_sv, about 15 Å of vacuum and no dipole correction. The structure is r²SCAN's, and in PBEsol and RPBE it's scaled evenly to that method's own bulk volume, without being relaxed again. PBEsol+SOC adds spin–orbit coupling to PBEsol's converged potential, without further self-consistency. The self-consistent run, which gives the work function, has a Gaussian smearing of 0.06 eV, and k-points that span 60 Å or more. In its fixed potential we took the bands and their slopes at 580 k-points in r²SCAN, on a mesh that is 3 times as fine near the Fermi level. Our own script then continued each level linearly across its cell of that mesh, found the chemical potential at 300 K, and averaged the number of open channels over the electrons' energies. The bulk's values are calculated likewise, along the same direction. The nominal thickness is that of a layer that holds the conductor's atoms at the bulk's mean volume for an atom. The excess energy is at 0 K, over as much of the bulk crystal as its atoms make. 1 fΩ m² is 10⁻¹⁵ Ω m², and one quantum is 77.5 µS.", "structure_found_by": "It's a flat cut through the crystal. It keeps r²SCAN's bulk lattice along its plane, in the shortest repeat. PBEsol relaxed all its atoms, both as cut and from a shaken start with no symmetry. The shaken one ended no lower, to within 6 meV, so r²SCAN then relaxed the other. Longer repeats and other packings weren't searched, so it needn't be the lowest form, and a real film might reconstruct or break up. r²SCAN's relaxation has 0.1 eV of smearing, and k-points that span 40 Å or more. With those it also tried a start with parallel moments and one with mixed signs. No moment of 0.1 μB stayed that lowers the cell by 3 meV, so the final runs start with no spin.", "tests": "Our sums gave free electrons' exact conductance within 1% in one, two and three dimensions, but they can miscount at a node or a small gap, usually upwards, unless the mesh there is very fine. Several metals' bulk conductances are within about 1% of those that a second code, our DFT code, gave by another method, and CoSi's and CuAl2's within 3%. A finer mesh moved most tested bulks' by at most about 1%. In seven films, of Cu, Ru, Mo, NiAl, MoP, CoSi and NbAs, a cutoff of 600 eV, 5 Å more vacuum, denser k-points or a finer mesh for the bands moved r²SCAN's conductance by at most 1.1%, its excess energy by 0.4% and its work function by 0.03 eV (0.7%). ", "lab_check": "The conductance hasn't been checked against measurements. The work functions missed our check, on 24 clean faces of ten elements, in films of 1.5 nm or more, against Derry, Kern and Worth's recommended values (as arXiv:1902.07811 quotes them). On average r²SCAN's were 0.28 eV (5.9%) off, PBEsol's 0.20 eV (4.2%) and RPBE's 0.41 eV (8.7%), mostly too low, where our mark was 5%. Their changes between faces were 38 to 43% off, against a mark of 35%, though about 89% had the right sign.", "results": {"r²SCAN": {"ballistic_conductance_along": {"[10-1]": {"in_quanta_of_2e2_over_h_per_nm_of_width": 7.71, "per_area_of_the_cross_section_per_fOhm_m2": 0.501, "the_bulk's_per_fOhm_m2": 0.791, "over_the_bulk's": 0.634, "quanta_with_the_chemical_potential_shifted_by_eV": {"-0.2": 6.43, "-0.1": 6.62, "+0.1": 7.19, "+0.2": 5.89}, "conductivity_over_the_bulk's_if_all_states_had_one_lifetime": 0.263}, "[1-21]": {"in_quanta_of_2e2_over_h_per_nm_of_width": 7.7, "per_area_of_the_cross_section_per_fOhm_m2": 0.501, "the_bulk's_per_fOhm_m2": 0.827, "over_the_bulk's": 0.606, "quanta_with_the_chemical_potential_shifted_by_eV": {"-0.2": 6.58, "-0.1": 6.73, "+0.1": 7.03, "+0.2": 5.72}, "conductivity_over_the_bulk's_if_all_states_had_one_lifetime": 0.263}}, "density_of_states_at_the_chemical_potential_per_eV_and_atom_of_the_conductor": 0.553, "the_bulk's_density_of_states": 0.37, "work_function_eV": 4.16, "excess_energy_eV_per_atom": 0.644, "excess_energy_per_nominal_surface_J_m2": 3.85}, "PBEsol": {"lengths_scaled_by": 0.9949, "ballistic_conductance_along": {"[10-1]": {"in_quanta_of_2e2_over_h_per_nm_of_width": 7.37, "per_area_of_the_cross_section_per_fOhm_m2": 0.482, "the_bulk's_per_fOhm_m2": 0.907, "over_the_bulk's": 0.532, "quanta_with_the_chemical_potential_shifted_by_eV": {"-0.2": 8.7, "-0.1": 7.18, "+0.1": 7.37, "+0.2": 6.03}, "conductivity_over_the_bulk's_if_all_states_had_one_lifetime": 0.24}, "[1-21]": {"in_quanta_of_2e2_over_h_per_nm_of_width": 7.46, "per_area_of_the_cross_section_per_fOhm_m2": 0.488, "the_bulk's_per_fOhm_m2": 0.944, "over_the_bulk's": 0.517, "quanta_with_the_chemical_potential_shifted_by_eV": {"-0.2": 8.81, "-0.1": 7.29, "+0.1": 7.23, "+0.2": 5.87}, "conductivity_over_the_bulk's_if_all_states_had_one_lifetime": 0.24}}, "density_of_states_at_the_chemical_potential_per_eV_and_atom_of_the_conductor": 0.494, "the_bulk's_density_of_states": 0.442, "work_function_eV": 4.21, "excess_energy_eV_per_atom": 0.647, "excess_energy_per_nominal_surface_J_m2": 3.91}, "RPBE": {"lengths_scaled_by": 1.008, "ballistic_conductance_along": {"[10-1]": {"in_quanta_of_2e2_over_h_per_nm_of_width": 7.48, "per_area_of_the_cross_section_per_fOhm_m2": 0.483, "the_bulk's_per_fOhm_m2": 0.819, "over_the_bulk's": 0.589, "quanta_with_the_chemical_potential_shifted_by_eV": {"-0.2": 8.0, "-0.1": 6.88, "+0.1": 7.15, "+0.2": 5.95}, "conductivity_over_the_bulk's_if_all_states_had_one_lifetime": 0.256}, "[1-21]": {"in_quanta_of_2e2_over_h_per_nm_of_width": 7.51, "per_area_of_the_cross_section_per_fOhm_m2": 0.485, "the_bulk's_per_fOhm_m2": 0.855, "over_the_bulk's": 0.567, "quanta_with_the_chemical_potential_shifted_by_eV": {"-0.2": 8.22, "-0.1": 7.0, "+0.1": 6.98, "+0.2": 5.77}, "conductivity_over_the_bulk's_if_all_states_had_one_lifetime": 0.256}}, "density_of_states_at_the_chemical_potential_per_eV_and_atom_of_the_conductor": 0.554, "the_bulk's_density_of_states": 0.428, "work_function_eV": 4.0, "excess_energy_eV_per_atom": 0.575, "excess_energy_per_nominal_surface_J_m2": 3.38}, "PBEsol+SOC": {"lengths_scaled_by": 0.9949, "ballistic_conductance_along": {"[10-1]": {"in_quanta_of_2e2_over_h_per_nm_of_width": 7.17, "per_area_of_the_cross_section_per_fOhm_m2": 0.469, "the_bulk's_per_fOhm_m2": 0.824, "over_the_bulk's": 0.57, "quanta_with_the_chemical_potential_shifted_by_eV": {"-0.2": 5.97, "-0.1": 5.67, "+0.1": 6.39, "+0.2": 4.98}, "conductivity_over_the_bulk's_if_all_states_had_one_lifetime": 0.206}, "[1-21]": {"in_quanta_of_2e2_over_h_per_nm_of_width": 7.07, "per_area_of_the_cross_section_per_fOhm_m2": 0.462, "the_bulk's_per_fOhm_m2": 0.858, "over_the_bulk's": 0.539, "quanta_with_the_chemical_potential_shifted_by_eV": {"-0.2": 6.17, "-0.1": 5.75, "+0.1": 6.19, "+0.2": 4.8}, "conductivity_over_the_bulk's_if_all_states_had_one_lifetime": 0.206}}, "density_of_states_at_the_chemical_potential_per_eV_and_atom_of_the_conductor": 0.666, "the_bulk's_density_of_states": 0.411}}, "agreement_on_the_conductance_per_area": {"[10-1]": {"range_across_methods_as_percent_of_their_mean": 7, "it_is": "below the bulk's in every method"}, "[1-21]": {"range_across_methods_as_percent_of_their_mean": 8, "it_is": "below the bulk's in every method"}}, "inside_the_film": {"about": "In r²SCAN. The shares of the conductance along [10-1] weigh each state by its projections on the atoms' spheres, which favour d orbitals.", "layers": 13, "spacings_of_the_top_layers_in_the_bulk_and_here_A": [[0.916, 0.729], [0.916, 0.714], [0.916, 1.046]], "percent_of_the_conductance_by_layer_from_the_top": [["W", 11.4], ["W", 6.4], ["W", 10.4], ["W", 7.3], ["W", 4.2], ["W", 8.5], ["W", 3.8], ["W", 8.5], ["W", 4.2], ["W", 7.3], ["W", 10.4], ["W", 6.4], ["W", 11.4]]}, "structure_in_r²SCAN": {"repeat_A": [[4.487, 0.0, 0.0], [2.2435, 3.8859, 0.0]], "currents'_directions": {"[10-1]": [1.0, 0.0, 0.0], "[1-21]": [0.0, -1.0, 0.0]}, "atoms_A": [["W", 0.0, 0.0, 7.77], ["W", 4.487, 2.591, 8.499], ["W", 2.244, 1.295, 9.213], ["W", 0.0, 0.0, 10.259], ["W", 4.487, 2.591, 11.146], ["W", 2.244, 1.295, 12.064], ["W", 0.0, 0.0, 13.0], ["W", 4.487, 2.591, 13.936], ["W", 2.244, 1.295, 14.854], ["W", 0.0, 0.0, 15.741], ["W", 4.487, 2.591, 16.787], ["W", 2.244, 1.295, 17.501], ["W", 0.0, 0.0, 18.23]]}, "run_times": ["r²SCAN relaxation of a bulk crystal, in VASP, 2 runs (1 atoms): 13 to 32 s each on 16 vCPUs (AMD EPYC, Intel Xeon).", "r²SCAN bands of a bulk crystal, in VASP (1 atoms): 272 s on 16 vCPUs (AMD EPYC).", "PBEsol relaxation of a bulk crystal, in VASP, 2 runs (1 atoms): 5 to 12 s each on 16 vCPUs (AMD EPYC).", "PBEsol bands of a bulk crystal, in VASP (1 atoms): 67 s on 16 vCPUs (Intel Xeon).", "RPBE relaxation of a bulk crystal, in VASP, 2 runs (1 atoms): 11 to 16 s each on 16 vCPUs (AMD EPYC, Intel Xeon).", "RPBE bands of a bulk crystal, in VASP (1 atoms): 48 s on 16 vCPUs (Intel Xeon).", "PBEsol bands with spin–orbit coupling of a bulk crystal, in VASP (1 atoms): 193 s on 16 vCPUs (Intel Xeon).", "PBEsol relaxation of a film, in VASP, 2 runs (13 atoms): 401 to 730 s each on 16 vCPUs (AMD EPYC).", "r²SCAN relaxation of a film, in VASP (13 atoms): 527 s on 16 vCPUs (AMD EPYC).", "r²SCAN single point of a film, in VASP, 2 runs (13 atoms): 791 to 1,580 s each on 16 vCPUs (Intel Xeon).", "r²SCAN bands of a film, in VASP (13 atoms): 8,382 s on 16 vCPUs (AMD EPYC).", "r²SCAN single point of a bulk crystal, in VASP (1 atoms): 32 s on 16 vCPUs (AMD EPYC).", "PBEsol bands of a film, in VASP (13 atoms): 3,679 s on 16 vCPUs (Intel Xeon).", "PBEsol single point of a bulk crystal, in VASP (1 atoms): 22 s on 16 vCPUs (Intel Xeon).", "RPBE bands of a film, in VASP (13 atoms): 3,115 s on 16 vCPUs (Intel Xeon).", "RPBE single point of a bulk crystal, in VASP (1 atoms): 23 s on 16 vCPUs (Intel Xeon).", "PBEsol bands with spin–orbit coupling of a film, in VASP (13 atoms): 19,388 s on 16 vCPUs (AMD EPYC)."]}